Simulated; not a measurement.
{"material": "amorphous Ge₄₁Te₅₉", "nominal_atomic_percent": {"Ge": 41.0, "Te": 59.0}, "how_its_cells_were_made": "A learned potential (a NEP) cooled 6 melts of about 100 atoms (starting temperature 1200 K) at 0.7 to 6.3 K/ps, under 0.3 GPa, and another, PET-MAD, annealed them. VASP, in r²SCAN+rVV10 without spin, then relaxed each glass's atoms and volume at 0 K. The melts were cooled under a load, which was chosen to bring six trial glasses near their measured densities. So fast a quench leaves more disorder than a real glass has, and the composition may really crystallise or unmix.", "remarks": ["Some of these results are doubtful; see the notes after them."], "cell": "Number 1 of 5. One cell's values scatter about the glass's.", "atoms_in_the_cell": {"Ge": 41, "Te": 59}, "structure": {"method": "A learned potential's quench, last relaxed in r²SCAN+rVV10 by our DFT code.", "cubic_cell_side_angstrom": 14.667, "positions_angstrom": {"Ge": [[11.03, 3.17, 10.8], [1.67, 11.44, 8.03], [6.13, 14.11, 7.52], [14.47, 5.25, 9.67], [2.5, 11.87, 0.28], [8.7, 6.32, 4.59], [0.44, 8.01, 14.65], [10.99, 8.56, 5.96], [7.95, 8.91, 12.13], [11.89, 7.57, 8.31], [7.49, 7.86, 8.71], [6.89, 9.29, 3.12], [4.34, 9.63, 10.87], [10.41, 12.78, 4.64], [3.33, 11.45, 2.77], [10.6, 2.09, 3.81], [4.27, 3.01, 7.85], [1.87, 7.89, 4.49], [7.31, 14.66, 3.04], [10.36, 5.71, 11.08], [9.96, 1.3, 0.12], [13.46, 10.16, 3.98], [11.58, 9.73, 12.55], [1.83, 4.49, 0.55], [6.66, 11.71, 0.45], [4.99, 5.95, 3.46], [1.31, 0.91, 7.34], [13.14, 3.09, 14.29], [5.45, 4.14, 14.34], [0.93, 11.2, 11.79], [8.97, 12.3, 10.77], [12.65, 13.16, 11.21], [13.62, 14.24, 5.37], [9.62, 1.28, 9.76], [3.04, 1.01, 13.83], [12.23, 3.58, 7.04], [2.84, 14.59, 5.72], [11.51, 0.77, 1.95], [9.39, 3.67, 0.41], [2.39, 5.74, 10.23], [5.34, 6.85, 7.19]], "Te": [[10.36, 0.52, 5.88], [4.42, 8.37, 5.04], [5.75, 10.04, 8.4], [8.15, 2.02, 7.67], [7.89, 0.24, 11.51], [13.23, 9.92, 0.13], [10.81, 12.31, 13.03], [3.91, 12.43, 6.68], [3.78, 6.16, 0.09], [14.53, 13.56, 8.0], [9.52, 8.41, 14.21], [11.72, 11.2, 6.3], [0.06, 12.79, 13.82], [2.53, 1.82, 9.43], [4.57, 1.89, 5.46], [13.46, 2.75, 9.87], [7.31, 6.82, 2.2], [12.88, 6.69, 11.19], [1.67, 5.25, 4.31], [10.88, 13.72, 9.04], [11.85, 4.25, 4.34], [8.89, 10.43, 1.49], [13.5, 10.64, 10.33], [7.78, 4.9, 13.4], [4.78, 13.88, 2.82], [2.19, 8.34, 9.62], [2.42, 9.65, 13.36], [11.91, 12.93, 2.48], [11.72, 8.11, 3.47], [13.74, 5.88, 7.16], [14.42, 2.27, 5.75], [13.96, 1.45, 1.5], [1.18, 13.83, 3.84], [4.65, 2.54, 12.44], [1.14, 9.24, 2.34], [3.07, 5.35, 7.59], [4.24, 13.39, 13.65], [6.42, 3.67, 9.22], [6.75, 11.22, 12.44], [6.15, 7.19, 11.38], [7.93, 12.22, 4.08], [11.54, 5.13, 0.1], [7.75, 11.97, 8.09], [0.54, 4.06, 12.98], [6.49, 4.98, 5.62], [11.7, 1.37, 12.78], [0.81, 0.55, 12.57], [0.3, 9.22, 6.09], [8.32, 8.74, 5.89], [14.65, 5.41, 2.15], [8.47, 3.5, 2.89], [2.85, 12.25, 10.38], [5.48, 14.59, 10.14], [7.96, 14.32, 0.39], [2.76, 2.18, 1.61], [9.62, 9.28, 10.12], [5.59, 2.92, 2.0], [4.87, 9.74, 1.2], [10.0, 5.62, 8.37]]}}, "density": {"method": "The volume that VASP's r²SCAN+rVV10 gave after the learned potential's quench.", "known_error": "It was about 4% under the measured density in 32 chalcogenide glasses and films.", "g_per_cm3": 5.53}, "thermal_conductivity": {"method": "Calculated by the harmonic theory of Allen and Feldman, in r²SCAN+rVV10 without spin, by our plane-wave PAW DFT code. That relaxed the cell's atoms again at its volume, to 0.003 eV/Å, and found its force constants by perturbation theory, at 300 eV and Γ. They were interpolated to 4×4×4 wavevectors. The long-ranged forces of the Born charges are left out in this cell, where the filled and empty levels at that k-point, which may be a defect's, lie within 0.5 eV, and the levels there are smeared by 0.05 eV. A mode's diffusivity sums its couplings to the others by the heat flux, and we gave that sum's delta function a Gaussian's standard deviation of 0.3 meV, which is four spacings of the lower half of the modes. The modes have Bose–Einstein statistics, and the structure is frozen at every temperature. Anharmonicity, the long free paths of sound waves, any electrons' heat and a film's interfaces are left out.", "known_error": "It usually reads low, and it failed its check on changes. For about 35 chalcogenide glasses and films at room temperature, it gave a median of about 0.75 of the measured value, and 0.6 to 1.15 for eight in ten. Most bulk selenides read about 0.7, as did Ge₂Sb₂Te₅, the best-measured film, while one laboratory's films and two Te-rich glasses mostly read high. It followed the changes among bulk Ge–Ga–Se glasses, but among like tellurides it did worse than assuming none. Other temperatures are unchecked, and many such glasses soften or crystallise below 600 K.", "at_300_k_w_per_m_k": 0.153, "along_x_y_and_z_at_300_k_w_per_m_k": [0.172, 0.148, 0.139], "by_temperature_w_per_m_k": {"100 K": 0.144, "150 K": 0.149, "200 K": 0.151, "250 K": 0.153, "300 K": 0.153, "400 K": 0.154, "500 K": 0.154, "600 K": 0.154}}, "notes_on_the_results": {"remarks": ["4 of the 6 melts showed Bragg peaks at first, and ended amorphous only when cooled again, faster.", "1 of the 6 melts ended with crystallites or stacked layers, and is left out."]}, "run_times": ["r²SCAN+rVV10 relaxation, perturbation theory and Allen–Feldman sums in our DFT code (100 atoms): 916 s on 16 vCPUs (AMD EPYC)."]}